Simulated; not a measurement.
{"formula": "Pt2Ge", "space_group": "P-62m", "property": "core-level shift in X-ray photoemission", "of": {"line": "Ge 3d", "reference": "germanium, in space group 227"}, "method": {"name": "r²SCAN without spin–orbit coupling, with a core electron lifted to the Fermi level on one atom in a supercell of 81 atoms, and the valence electrons relaxed (ΔSCF). Our own script subtracts the reference crystal's result", "program": "VASP 6.6.1, with our DFT code and pydefect 0.10.1 for a charged supercell's images", "known_error": "In our tests on 43 lines of metals it missed the measured shifts by 0.3 eV on average, and Pd's and Pt's in intermetallics were about 0.6 too high."}, "notes": ["The reference is counted from its valence band's top, so the shift is higher than it would be from its Fermi level, by up to its gap. The reference's hole is corrected for its periodic images, and that is subtracted with it.", "The sites of Ge are numbered as the structure lists them, and a value without a site is the mean over its atoms.", "A positive shift is a higher binding energy than the reference's. The initial-state part is from the level's depth in the ground state, and the screening part is positive where the hole is screened less well than in the reference. Satellites, vibrations and surfaces are left out.", "The level's depth is from the crystal's own cell, and the screening part from two runs of the supercell with the same settings, with the hole and without. There the hole's atom is a species of its own, and the others may have softer PAW files.", "The reference was calculated at its measured structure.", "The remaining notes are on the crystal's structure and ground state.", "A real form can lie above another if it is made at high pressure or temperature. DFT can also misrank two forms, as r²SCAN puts rutile above anatase, and hcp Co above bcc."], "values": {"binding_energy_from_the_fermi_level_eV": 29.39, "binding_energy_shift_eV": 0.03, "initial_state_part_eV": 0.35, "screening_part_eV": -0.32, "binding_energy_from_the_fermi_level_by_site_eV": {"Ge1": 29.37, "Ge2": 29.4}, "binding_energy_shift_by_site_eV": {"Ge1": 0.01, "Ge2": 0.04}, "initial_state_part_by_site_eV": {"Ge1": 0.34, "Ge2": 0.35}, "screening_part_by_site_eV": {"Ge1": -0.33, "Ge2": -0.31}, "counted_from": "the Fermi level", "reference_counted_from": "the valence band's top"}, "structure": {"cell": {"a": 6.724, "c": 3.558}, "sites": [["Pt", "3f", 0.3783, 0, 0], ["Pt", "3g", 0.7172, 0, 0.5], ["Ge", "1a", 0, 0, 0], ["Ge", "2d", "1/3", "2/3", 0.5]], "relaxed_in": "r²SCAN", "starting_structure": "a calculated one from the Materials Project"}, "ground_state": {"method": "r²SCAN", "program": "our DFT code", "energy_above_hull_meV_per_atom": 68, "magnetic_order": "none"}, "notes_on_the_results": {"notes": ["The remaining notes are on the crystal's structure and ground state.", "The crystal lies 68 meV per atom above another structure of this formula, one built by analogy with a form of Pt₂Si, in space group I4/mmm."]}, "run_times": {"this_property": ["Our DFT code, r²SCAN DFPT permittivity and Born charges with their ground state (2 atoms, 9×9×9 k-mesh, 12×12×12 non-uniform k-mesh for the field's response in a reduced basis): 34 s on 4 vCPUs (Intel Xeon).", "pydefect, image-charge correction: 2 s on 4 vCPUs (AMD EPYC).", "Its runs, timed or not, include those on its reference."]}}